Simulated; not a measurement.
{"formula": "CsNa2VSe4", "space_group": "I-42m", "property": "refractive index and optical absorption", "method": {"name": "r²SCAN+rVV10 by independent particles, moved to HSE06's gap, without excitons, local fields, phonons or spin–orbit coupling", "program": "dft", "known_error": "In our tests on 54 crystals with direct gaps over 1.2 eV, it missed the refractive index measured below the gap by 3% on average, while Abbe numbers were about a quarter too high, and absorption near the edge was often only half the measured."}, "notes": ["The onsets share the error of HSE06's gap. We have no test on such crystals, and in our tests on other compounds of early transition metals HSE06 was usually wider than the measured gap, mostly an edge of absorption, by 0.4 to 1.0 eV.", "Coordinates of k are in the reciprocal axes of the conventional cell.", "The remaining notes are on the crystal's structure and ground state.", "The gap in r²SCAN+rVV10 is typically 20 to 30% too narrow, by our tests."], "caution": "Some of these results are doubtful; see the notes after them.", "values": {"refractive_index_at_long_wavelengths": 2.29, "electronic_permittivity": 5.25, "refractive_index_at_589_nm": 2.81, "refractive_index_at_589_nm_by_polarisation": {"across c": 2.79, "along c": 2.87}, "birefringence_at_long_wavelengths": 0.0, "birefringence_at_589_nm": 0.089, "abbe_number": null, "onset_of_direct_absorption_at_1_per_μm_eV": 1.98, "onset_above_band_gap_eV": 0.02, "onset_of_direct_absorption_at_10_per_μm_eV": 2.33, "direct_absorption_at_589_nm_per_μm": 4.0, "efficiency_of_an_ideal_solar_cell_0.5_μm_thick_by_direct_absorption_percent": 22.9}, "structure": {"cell": {"a": 7.45, "c": 8.94}, "sites": [["Cs", "2a", 0, 0, 0], ["Na", "4d", 0, 0.5, 0.25], ["V", "2b", 0, 0, 0.5], ["Se", "8i", 0.1775, 0.1775, 0.3542]], "relaxed_in": "r²SCAN+rVV10", "starting_structure": "a calculated one from the Alexandria database"}, "ground_state": {"method": "r²SCAN+rVV10", "program": "dft", "energy_above_hull_meV_per_atom": 40, "magnetic_order": "none"}, "notes_on_the_results": {"notes": ["Every transition is moved up by 0.70 eV, which makes the least direct gap 1.96 eV, as in HSE06. That is also its band gap.", "The transition across r²SCAN+rVV10's least direct gap, at the zone-boundary point k = (0, 0, 1), is weak: its Kane energy 2|p|²/m is 0.77 eV, as a mean over polarisations (0.40 across c and 1.5 along c). That is summed over the 3 transitions within about 0.03 eV of the lowest. The first transition at that point whose mean Kane energy is 1 eV or more lies 1.22 eV higher.", "The polarisations' onsets lie close together: their spread, from where one reaches 1 per μm to where all do, is 0.06 eV.", "Up to 9 eV, the mean ε₂, smoothed by 0.1 eV, has 5 peaks, of which the lowest in energy and the most prominent are 4.8 at 2.6 eV, 5.6 at 3.5 eV, 7.6 at 4.6 eV and 6.6 at 6.0 eV.", "Light of 589 nm lies above the direct gap, so the index there is the real part of a complex one, which we haven't tested and which can change fast with the wavelength. The mean index rises by 0.1821 from 656 to 486 nm, for an Abbe number of 10.0, which doesn't count, since the crystal absorbs at or near those wavelengths.", "Sunlight (AM1.5G) offers 15.4 mA/cm² above the band gap of 1.96 eV, of which a film 500 nm thick on a mirror, with no reflection at its front, absorbs 14.9. With only the radiative loss of a perfect absorber with that gap, a film's efficiency would be 22.9%.", "Spin–orbit coupling, which is left out, narrows the band gap by 0.06 eV, and may move the onsets by as much."]}, "run_times": {"this_property": ["HSE06 single point with band energies (8 atoms, 75 k-points, bands at 4 k-points): 32 s on 16 vCPUs (Intel Xeon).", "r²SCAN+rVV10 single point with independent-particle optics (8 atoms, 4×4×4 k-mesh, 101 bands, k·p interpolation between the k-points): 75 s on 4 vCPUs (Intel Xeon).", "r²SCAN+rVV10 single point with independent-particle optics (8 atoms, 4×4×4 k-mesh, 1 k-point for the optics, 19 empty bands): 45 s on 4 vCPUs (Intel Xeon).", "Together these used 17 vCPU-minutes."]}}